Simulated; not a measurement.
{"material": "amorphous SiO₂/largely crystalline HfO₂ with an oxide layer of 75% Ta and 25% In", "family": "dipole layers between amorphous silica and largely crystalline hafnia", "design": {"dopant": "In", "codopant": "Ta", "share": 75}, "added_cations_1e14_per_cm2": {"In": 1.81, "Ta": 5.44}, "method": "Learned potentials made this structure. NEP89 quenched the two films, and PET-MAD relaxed them, and then, with every mass set to 25 u, melted the middle of the stack at 5000 K, held it at 3200 K for 4.5 ps, cooled it to 1400 K in 9 ps and then to 100 K, and relaxed it. r²SCAN at 500 eV (PAW, Γ point, dipole correction) then relaxed it for up to 12 steps, towards 0.12 eV/Å. Atoms tagged 0 stayed where the potentials put them, and those tagged 2 moved as one body. The undoped stacks' and crystalline oxides' values were calculated beforehand in the DFT code, with the same PAW files. A threshold shift is the vacuum step of a blank, which is the same stack with a layer of HfO₂, less this stack's.", "check_against_measurements": "This method missed its check: for six elements, differences between mean shifts were 0.32 V off, where 0.25 was allowed and predicting no change gives 0.44. That supports a large change's direction, and not its size. The other quantities are unchecked. No measured shift was compared for In.", "limits": "There is no silicon channel, gate metal or fixed charge, and the layer was put at the interface by hand. The potentials have no explicit long-range electrostatics. PET-MAD's energies favour large dipoles more than r²SCAN's do, so it probably exaggerates differences between layers. The slab's free faces can set its gap. The melt's height is fixed by an assumed volume for each oxide, which the added thickness mostly repeats.", "note": "This is one small glass. Its step scatters from glass to glass by 0.6 to 1.2 V, depending on the layer, so only the mean of many is a prediction. A state's shares are as the DFT code divides it among the atoms, and another division would give other shares.", "zero_of_the_shifts": "The blank only adds HfO₂ to HfO₂, which should shift nothing, yet its vacuum step lies 0.26 ± 0.05 V from that of the stack with no layer, for an unknown cause. So the zero of these shifts is unsure by about that much, and those from the blank were mostly more negative than the measured ones. This layer's mean shift is negative from the blank and positive from the stack with no layer, so the calculation doesn't show which way it moves a threshold.", "threshold_shift_of_all_cells_V": {"mean": -0.148, "standard_error": 0.063, "cells": 125, "mean_from_the_stack_with_no_layer": 0.108}, "r2SCAN": {"vacuum_step_hafnia_less_silica_eV": -1.497, "slab_gap_eV": 3.998, "highest_filled_state_shares": {"Si": 0.0, "O": 0.95, "Hf": 0.05, "In": 0.0, "Ta": 0.0}, "lowest_empty_state_shares": {"Si": 0.02, "O": 0.47, "Hf": 0.13, "In": 0.22, "Ta": 0.16}, "threshold_shift_V": -0.595, "largest_force_left_eV_per_angstrom": 0.101, "dopants": {"In": {"effective_coordination_number": 5.18, "oxygen_bond_angstrom": 2.148, "share_of_its_oxygens_on_Si": 0.09, "share_of_its_oxygens_on_Hf": 0.91}, "Ta": {"effective_coordination_number": 4.75, "oxygen_bond_angstrom": 1.923, "share_of_its_oxygens_on_Si": 0.11, "share_of_its_oxygens_on_Hf": 0.81}}, "Si_O_Si_bridges": 45, "oxygens_on_one_Si": 6, "O_O_bonds": 0}, "structure_from_the_learned_potentials": {"cell_angstrom": [10.5, 10.5, 30.0], "elements": "Si O Si Si Si O O O O Si O O Si O O O O O Si O O Si O O Si Si O Si O Si O O O O Si O O Si O Si O O O Si Si O Si Si Si O Si O O O Si O O O O O O O O Si O O O O O Si O O O Hf Hf Hf Hf Hf Hf O Hf O Hf O O O O O Hf Hf O O O O Hf O O O Hf O O O O O Hf O O O O Hf Hf Hf Hf O O O O O O O O Hf O Hf O O O Hf O O O O Hf O O O O Hf O Hf O O Hf O O In In Ta O Ta O O O O O O O Ta Ta O Ta O O O O Ta O O O O", "tags": "11110110001110111110001100100110001001000111100100111100011001000011011112122121111121212221122221111212121121221211221111211221112211222222122211111111111111111111111111", "positions_angstrom": [[7.186, 8.563, 11.547], [7.429, 10.131, 11.666], [6.301, 6.743, 13.927], [2.281, 7.246, 9.651], [8.864, 7.868, 6.562], [10.266, 2.093, 12.251], [1.572, 5.976, 10.382], [5.533, 2.681, 6.9], [7.373, 4.471, 6.26], [2.384, 2.802, 9.115], [2.828, 0.659, 13.372], [9.284, 3.903, 10.501], [4.889, 4.66, 11.921], [10.433, 10.126, 8.791], [4.311, 10.379, 10.984], [8.772, 1.218, 10.012], [8.612, 7.948, 10.926], [3.478, 1.913, 9.876], [7.789, 7.42, 9.578], [9.747, 3.645, 5.611], [7.304, 3.575, 8.704], [9.928, 2.061, 5.991], [5.773, 5.545, 12.956], [1.052, 9.2, 12.997], [4.35, 5.27, 9.02], [6.373, 3.944, 7.41], [2.329, 8.401, 10.77], [0.784, 9.171, 7.778], [3.167, 4.187, 8.9], [1.868, 5.497, 11.913], [0.742, 4.403, 12.24], [6.188, 0.344, 5.881], [8.029, 0.079, 7.726], [1.421, 7.861, 8.464], [0.083, 3.28, 11.225], [2.064, 2.247, 7.652], [4.922, 0.519, 8.234], [6.022, 2.17, 13.089], [10.311, 8.581, 6.641], [8.949, 4.845, 6.392], [3.718, 6.763, 9.099], [1.882, 6.801, 12.87], [6.473, 8.027, 12.904], [8.514, 4.503, 9.244], [4.726, 0.911, 9.8], [1.906, 10.106, 7.095], [2.13, 1.106, 6.519], [7.514, 1.1, 11.024], [5.07, 1.144, 6.733], [5.334, 5.141, 7.751], [4.082, 10.428, 12.602], [5.391, 6.712, 15.319], [6.19, 1.452, 10.181], [7.778, 5.838, 9.71], [7.746, 10.481, 6.121], [3.649, 1.097, 5.935], [9.071, 6.394, 5.887], [5.202, 5.026, 10.38], [5.09, 3.085, 12.147], [9.815, 1.931, 7.62], [0.899, 1.515, 5.52], [5.39, 0.666, 13.222], [9.45, 4.824, 7.949], [9.256, 0.728, 8.559], [8.181, 7.773, 8.047], [7.981, 8.925, 5.681], [3.309, 4.857, 12.123], [7.48, 2.086, 12.321], [8.751, 1.072, 5.403], [2.259, 8.292, 12.372], [6.397, 8.115, 10.141], [1.087, 2.893, 10.032], [8.526, 8.779, 20.763], [7.042, 9.203, 24.167], [3.491, 7.484, 16.491], [8.792, 6.619, 23.068], [5.289, 1.367, 23.066], [5.373, 2.253, 19.043], [5.29, 6.617, 23.07], [7.593, 9.616, 16.158], [6.748, 4.923, 20.541], [7.279, 3.137, 19.792], [6.962, 2.556, 16.183], [5.323, 6.382, 20.989], [1.788, 10.498, 24.537], [2.062, 7.917, 17.685], [0.045, 5.21, 22.589], [1.934, 6.518, 20.938], [0.041, 9.206, 24.168], [1.79, 6.617, 23.073], [0.037, 10.46, 22.584], [2.037, 1.487, 21.02], [10.316, 3.473, 19.718], [3.538, 10.455, 22.582], [0.041, 3.954, 24.17], [7.042, 2.48, 22.778], [1.788, 2.804, 24.594], [6.941, 5.913, 18.853], [9.831, 2.597, 14.115], [5.267, 1.187, 20.966], [7.7, 4.515, 16.375], [8.792, 8.055, 24.595], [4.868, 8.811, 17.055], [5.29, 10.496, 24.539], [8.335, 7.376, 19.144], [0.042, 7.736, 22.778], [8.591, 1.866, 17.405], [0.295, 1.047, 19.121], [8.788, 10.496, 24.543], [3.653, 5.639, 20.134], [8.792, 1.368, 23.068], [3.541, 9.204, 24.166], [10.315, 9.678, 20.195], [1.79, 8.057, 24.597], [4.846, 9.254, 20.407], [6.076, 2.902, 14.498], [7.042, 10.454, 22.582], [3.54, 7.73, 22.781], [1.878, 9.466, 20.33], [0.741, 5.55, 18.195], [2.134, 4.164, 20.122], [6.819, 9.956, 20.579], [0.04, 2.488, 22.775], [8.904, 2.081, 19.33], [6.86, 8.706, 18.862], [7.041, 7.73, 22.779], [8.787, 5.246, 24.54], [0.169, 7.815, 17.271], [8.768, 0.794, 20.848], [8.734, 5.916, 20.713], [5.29, 2.804, 24.592], [3.537, 5.203, 22.586], [0.33, 5.532, 20.254], [5.593, 3.526, 17.475], [7.038, 5.204, 22.584], [3.54, 2.481, 22.779], [5.288, 5.245, 24.542], [3.539, 3.952, 24.17], [8.792, 2.805, 24.596], [1.788, 1.369, 23.064], [3.475, 1.303, 19.048], [5.291, 8.055, 24.593], [7.041, 3.952, 24.168], [1.79, 5.247, 24.549], [10.404, 7.501, 19.511], [9.397, 0.221, 16.352], [5.864, 5.54, 17.118], [3.438, 10.452, 20.548], [8.818, 6.858, 17.252], [6.301, 9.874, 17.385], [0.208, 9.238, 15.774], [2.806, 9.06, 15.368], [8.961, 4.4, 13.885], [2.819, 5.555, 15.903], [7.823, 6.661, 14.513], [0.59, 1.202, 15.073], [3.718, 8.838, 12.878], [1.597, 10.153, 14.523], [1.38, 4.697, 16.672], [8.39, 1.588, 14.93], [1.623, 2.461, 19.394], [6.825, 0.681, 18.996], [5.667, 1.139, 16.944], [9.629, 9.429, 18.259], [4.116, 6.192, 18.22], [9.008, 5.506, 15.384], [4.896, 3.98, 20.087], [1.974, 3.109, 17.597], [10.481, 3.81, 15.744], [0.25, 6.32, 15.722]]}, "structure_after_r2SCAN": {"cell_angstrom": [10.5, 10.5, 30.0], "elements": "Si O Si Si Si O O O O Si O O Si O O O O O Si O O Si O O Si Si O Si O Si O O O O Si O O Si O Si O O O Si Si O Si Si Si O Si O O O Si O O O O O O O O Si O O O O O Si O O O Hf Hf Hf Hf Hf Hf O Hf O Hf O O O O O Hf Hf O O O O Hf O O O Hf O O O O O Hf O O O O Hf Hf Hf Hf O O O O O O O O Hf O Hf O O O Hf O O O O Hf O O O O Hf O Hf O O Hf O O In In Ta O Ta O O O O O O O Ta Ta O Ta O O O O Ta O O O O", "tags": "11110110001110111110001100100110001001000111100100111100011001000011011112122121111121212221122221111212121121221211221111211221112211222222122211111111111111111111111111", "positions_angstrom": [[7.176, 8.635, 11.478], [7.416, 10.197, 11.585], [6.372, 6.895, 13.897], [2.288, 7.265, 9.657], [8.864, 7.868, 6.562], [10.261, 2.161, 12.263], [1.593, 5.989, 10.398], [5.533, 2.681, 6.9], [7.373, 4.471, 6.26], [2.384, 2.802, 9.115], [2.85, 0.791, 13.188], [9.307, 3.975, 10.511], [4.931, 4.759, 11.965], [10.433, 10.126, 8.791], [4.388, 10.355, 10.946], [8.768, 1.28, 9.99], [8.596, 7.976, 10.902], [3.454, 1.894, 9.893], [7.773, 7.426, 9.566], [9.747, 3.645, 5.611], [7.304, 3.575, 8.704], [9.928, 2.061, 5.991], [5.868, 5.64, 12.972], [1.061, 9.311, 13.045], [4.35, 5.27, 9.02], [6.373, 3.944, 7.41], [2.311, 8.424, 10.78], [0.784, 9.171, 7.778], [3.167, 4.187, 8.9], [1.89, 5.565, 11.94], [0.833, 4.384, 12.25], [6.188, 0.344, 5.881], [8.029, 0.079, 7.726], [1.421, 7.861, 8.464], [0.099, 3.309, 11.207], [2.064, 2.247, 7.652], [4.922, 0.519, 8.234], [6.034, 2.22, 13.103], [10.311, 8.581, 6.641], [8.949, 4.845, 6.392], [3.718, 6.763, 9.099], [1.784, 6.882, 12.874], [6.461, 8.148, 12.846], [8.507, 4.52, 9.241], [4.733, 0.933, 9.786], [1.906, 10.106, 7.095], [2.13, 1.106, 6.519], [7.496, 1.18, 10.989], [5.07, 1.144, 6.733], [5.334, 5.141, 7.751], [4.108, 10.472, 12.549], [5.503, 6.937, 15.302], [6.165, 1.552, 10.16], [7.75, 5.847, 9.702], [7.746, 10.481, 6.121], [3.649, 1.097, 5.935], [9.071, 6.394, 5.887], [5.194, 5.048, 10.395], [5.083, 3.183, 12.227], [9.815, 1.931, 7.62], [0.899, 1.515, 5.52], [5.399, 0.712, 13.208], [9.45, 4.824, 7.949], [9.256, 0.728, 8.559], [8.181, 7.773, 8.047], [7.981, 8.925, 5.681], [3.368, 5.04, 12.219], [7.461, 2.14, 12.296], [8.751, 1.072, 5.403], [2.209, 8.368, 12.388], [6.385, 8.148, 10.096], [1.071, 2.899, 10.005], [8.725, 9.157, 20.788], [7.234, 9.592, 24.212], [3.665, 7.826, 16.524], [8.984, 7.008, 23.114], [5.481, 1.756, 23.111], [5.577, 2.626, 19.087], [5.482, 7.005, 23.115], [7.768, 10.038, 16.203], [6.936, 5.294, 20.593], [7.465, 3.504, 19.86], [7.13, 2.863, 16.194], [5.512, 6.758, 21.033], [1.98, 10.887, 24.582], [2.224, 8.287, 17.679], [0.237, 5.599, 22.634], [2.119, 6.901, 20.973], [0.233, 9.595, 24.213], [1.982, 7.006, 23.118], [0.229, 10.848, 22.629], [2.233, 1.886, 21.066], [10.495, 3.849, 19.767], [3.73, 10.844, 22.627], [0.233, 4.342, 24.215], [7.233, 2.869, 22.823], [1.98, 3.193, 24.639], [7.125, 6.254, 18.893], [10.086, 2.89, 14.114], [5.449, 1.581, 21.008], [7.848, 4.838, 16.334], [8.984, 8.444, 24.64], [5.088, 9.124, 17.03], [5.482, 10.885, 24.584], [8.498, 7.733, 19.178], [0.233, 8.125, 22.823], [8.758, 2.234, 17.445], [0.475, 1.427, 19.177], [8.98, 10.885, 24.588], [3.845, 6.018, 20.178], [8.984, 1.757, 23.113], [3.733, 9.592, 24.212], [10.51, 10.061, 20.219], [1.982, 8.446, 24.642], [5.041, 9.654, 20.441], [6.158, 2.919, 14.527], [7.234, 10.842, 22.628], [3.732, 8.118, 22.826], [2.069, 9.861, 20.386], [0.882, 5.921, 18.218], [2.304, 4.558, 20.164], [7.03, 10.336, 20.631], [0.232, 2.876, 22.82], [9.084, 2.456, 19.37], [7.029, 9.067, 18.919], [7.233, 8.119, 22.824], [8.979, 5.634, 24.585], [0.323, 8.139, 17.296], [8.955, 1.177, 20.897], [8.913, 6.288, 20.759], [5.482, 3.193, 24.637], [3.728, 5.592, 22.632], [0.516, 5.916, 20.287], [5.798, 3.874, 17.502], [7.23, 5.593, 22.629], [3.731, 2.87, 22.824], [5.48, 5.634, 24.587], [3.731, 4.341, 24.215], [8.984, 3.193, 24.641], [1.98, 1.758, 23.109], [3.656, 1.699, 19.093], [5.483, 8.444, 24.638], [7.232, 4.34, 24.213], [1.982, 5.636, 24.594], [10.576, 7.874, 19.525], [9.601, 0.587, 16.414], [6.041, 5.886, 17.164], [3.634, 10.853, 20.585], [8.955, 7.242, 17.286], [6.484, 10.225, 17.441], [0.323, 9.544, 15.774], [2.962, 9.398, 15.375], [9.145, 4.677, 13.862], [2.97, 5.915, 15.941], [7.915, 6.897, 14.463], [0.831, 1.497, 15.052], [3.686, 8.899, 12.882], [1.698, 10.372, 14.484], [1.532, 5.055, 16.695], [8.637, 1.959, 14.968], [1.804, 2.853, 19.445], [7.043, 1.041, 19.049], [5.833, 1.494, 17.047], [9.838, 9.818, 18.276], [4.302, 6.562, 18.257], [9.156, 5.802, 15.33], [5.083, 4.37, 20.098], [2.142, 3.495, 17.649], [10.682, 4.131, 15.738], [0.379, 6.639, 15.744]]}, "run_times": ["melt and quench of 2 cells with the learned potential PET-MAD, 64 runs (170 atoms): 2,376 to 5,275 s each on 4 vCPUs (AMD EPYC, Intel Xeon).", "r²SCAN relaxation, 128 runs (170 atoms): 103 to 959 s each on 16 vCPUs (AMD EPYC, Intel Xeon).", "HSE06 single point, 4 runs (170 atoms): 453 to 756 s each on 16 vCPUs (AMD EPYC, Intel Xeon)."]}